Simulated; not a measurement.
{"formula": "La2IrPt4Ga3", "space_group": "P-4m2", "property": "Bader charges", "method": {"name": "r²SCAN, with Bader's analysis of the density", "program": "our DFT code", "known_error": "In our tests on over 100 crystals, our DFT code's and VASP's mean charges of an element differed by 0.01 e in the median, and by about 0.3 e at most, in perchlorates, where our DFT code's match a calculation with all the electrons."}, "notes": ["Sites are numbered by element in the order of the structure's list, and are given only where an element's atoms differ by 0.05 e or more.", "A Bader charge is not an oxidation state: in a salt it's usually smaller, and in an alloy it also counts how the atoms share the space.", "Our own script averages the atoms' charges, and gives any maximum of the density on a bond between two like atoms of a non-metal or metalloid to those atoms.", "Electrons between the atoms, as in an electride, count as an atom's unless the density has a maximum there.", "The values leave out spin–orbit coupling."], "values": {"mean_charges_e": {"La": 1.67, "Ir": -0.58, "Pt": -1.06, "Ga": 0.49}, "charges_of_unlike_sites_e": {"Pt1": -0.93, "Pt2": -0.91, "Pt3": -1.2, "Ga1": 0.53, "Ga2": 0.47}, "mean_basin_volumes_Å3": {"La": 20.5, "Ir": 20.9, "Pt": 22.6, "Ga": 13.6}}, "structure": {"cell": {"a": 4.175, "c": 11.069}, "sites": [["La", "2g", 0, 0.5, 0.2425], ["Ir", "1a", 0, 0, 0], ["Pt", "1c", 0.5, 0.5, 0.5], ["Pt", "1d", 0, 0, 0.5], ["Pt", "2g", 0, 0.5, 0.8535], ["Ga", "1b", 0.5, 0.5, 0], ["Ga", "2g", 0, 0.5, 0.6292]], "relaxed_in": "r²SCAN", "starting_structure": "a calculated one from the Alexandria database"}, "ground_state": {"method": "r²SCAN", "program": "our DFT code", "energy_above_hull_meV_per_atom": 113, "magnetic_order": "none"}, "run_times": {"this_property": ["Our DFT code, r²SCAN single point with Bader charges (10 atoms, 432 k-points): 34 s on 4 vCPUs (AMD EPYC)."]}}